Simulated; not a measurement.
{"material": "amorphous Al₆₈Mg₂₃Si₉ oxide", "nominal_atomic_percent": {"Al": 27.98, "Mg": 9.47, "O": 58.85, "Si": 3.7}, "how_its_cells_were_made": "The learned potential PET-MAD-S 1.6 cooled 6 melts of about 100 atoms (starting temperature 3100 to 3400 K) at 68 to 76 K/ps, with its pressure corrected to DFT's, to 45% of their starting temperature, and then to 300 K in a few ps. VASP, in r²SCAN+rVV10 without spin, then relaxed each glass's atoms and volume at 0 K. Springs kept the hot anions from pairing. So fast a quench leaves more disorder than a real glass has, and the composition may really crystallise or unmix.", "cell": "Number 6 of 6. One cell's values scatter about the glass's.", "atoms_in_the_cell": {"Al": 28, "Mg": 10, "O": 58, "Si": 3}, "structure": {"method": "A learned potential's quench, last relaxed in r²SCAN+rVV10 by our DFT code.", "cubic_cell_side_angstrom": 10.264, "positions_angstrom": {"Al": [[6.06, 9.4, 0.98], [7.42, 5.42, 2.77], [5.96, 0.43, 6.27], [2.6, 3.12, 8.82], [9.49, 5.97, 4.83], [3.52, 6.44, 7.28], [0.05, 1.92, 9.36], [5.19, 3.78, 6.83], [0.2, 4.98, 9.76], [5.07, 6.85, 9.77], [1.15, 9.33, 3.6], [1.01, 4.45, 6.73], [6.35, 3.89, 0.52], [1.47, 5.08, 2.48], [9.28, 3.2, 1.72], [3.8, 4.67, 1.25], [6.87, 9.01, 8.21], [9.98, 1.68, 6.48], [4.59, 3.3, 3.76], [7.55, 3.44, 5.08], [9.34, 1.17, 3.81], [8.82, 9.12, 6.08], [1.66, 9.3, 6.58], [2.78, 2.03, 5.97], [8.4, 8.47, 3.4], [2.1, 6.88, 5.01], [9.72, 7.23, 1.48], [9.24, 7.16, 8.85]], "Mg": [[4.12, 8.9, 4.8], [3.49, 0.26, 8.24], [6.16, 1.37, 8.78], [6.56, 0.8, 3.27], [8.16, 3.84, 8.18], [3.31, 7.81, 1.93], [6.64, 6.27, 7.02], [1.69, 0.22, 0.36], [1.99, 2.25, 3.06], [8.67, 9.86, 0.71]], "O": [[1.06, 8.38, 5.15], [4.7, 4.49, 5.15], [8.49, 8.04, 7.57], [8.88, 5.46, 9.03], [8.86, 2.22, 5.19], [5.06, 3.03, 1.53], [3.14, 4.04, 2.84], [0.49, 3.54, 2.66], [4.39, 1.31, 9.67], [3.51, 3.03, 7.29], [2.81, 0.35, 6.37], [7.76, 4.22, 1.54], [6.81, 3.08, 9.37], [5.83, 2.08, 6.85], [1.93, 9.12, 8.36], [5.71, 5.52, 3.07], [5.28, 9.86, 7.73], [9.79, 5.19, 6.34], [8.28, 4.81, 4.17], [9.32, 2.26, 7.96], [0.76, 0.78, 3.73], [1.22, 4.23, 8.46], [0.77, 6.84, 8.98], [8.54, 9.97, 4.39], [6.3, 2.72, 4.03], [3.48, 2.12, 4.42], [3.08, 3.75, 0.02], [4.96, 8.07, 0.79], [1.76, 1.57, 8.95], [3.38, 7.01, 9.0], [8.72, 7.59, 4.97], [7.03, 4.3, 6.58], [2.27, 5.6, 6.31], [9.93, 3.34, 0.08], [9.08, 8.02, 0.08], [5.59, 10.12, 4.71], [2.72, 6.04, 1.51], [5.31, 0.55, 1.71], [5.31, 5.33, 0.38], [4.87, 5.38, 7.63], [7.35, 9.33, 2.18], [8.54, 1.71, 2.37], [7.53, 10.11, 6.86], [0.86, 6.02, 3.94], [2.03, 8.55, 0.54], [8.29, 6.88, 2.49], [10.11, 8.61, 2.57], [3.62, 6.75, 4.04], [2.8, 1.35, 1.52], [1.14, 2.73, 6.11], [6.99, 9.94, 9.79], [6.27, 7.4, 8.64], [5.8, 6.97, 5.41], [0.24, 5.71, 1.16], [10.11, 0.61, 0.17], [2.81, 9.08, 3.29], [3.14, 7.91, 6.33], [0.01, 10.19, 6.56]], "Si": [[1.99, 7.85, 9.37], [4.29, 1.62, 0.99], [4.99, 5.98, 4.46]]}}, "density": {"method": "The volume that VASP's r²SCAN+rVV10 gave after the learned potential's quench.", "known_error": "It was 4% from the measured density (root mean square) in 45 oxide glasses and dense films.", "g_per_cm3": 3.09}, "thermal_conductivity": {"method": "Calculated by the harmonic theory of Allen and Feldman, in r²SCAN+rVV10 without spin, by our plane-wave PAW DFT code. That relaxed the cell's atoms again at its volume, to 0.003 eV/Å, and found its force constants by perturbation theory, at 500 eV and Γ. They were interpolated to 4×4×4 wavevectors, with the long-ranged forces of the Born charges. A mode's diffusivity sums its couplings to the others by the heat flux, and we gave that sum's delta function a Gaussian's standard deviation of 1.5 meV, which is four spacings of the lower half of the modes. The modes have Bose–Einstein statistics, and the structure is frozen at every temperature. Anharmonicity, the long free paths of sound waves, any electrons' heat and a film's interfaces are left out.", "known_error": "It usually reads low, and it failed its check on films. For about 55 bulk oxide glasses at room temperature, it gave a median 0.8 of the measured value, and 0.65 to 1.1 for eight in ten. About a quarter of those were measured as diffusivities, which we multiplied by our own heat capacities. For 19 oxide and nitride films the median was 0.8 too, but that range was 0.5 to 1.6, and it predicted the changes between one laboratory's films no better than assuming none. In–Zn and In–Ga–Zn oxides read 0.45 to 0.75, and no oxide of Hf or Zr could be checked. Other temperatures are nearly unchecked, and the cold values can be much lower still, as Si₃N₄'s was at 100 K.", "at_300_k_w_per_m_k": 1.48, "along_x_y_and_z_at_300_k_w_per_m_k": [1.4, 1.57, 1.49], "by_temperature_w_per_m_k": {"100 K": 0.596, "150 K": 0.932, "200 K": 1.18, "250 K": 1.36, "300 K": 1.48, "400 K": 1.65, "500 K": 1.74, "600 K": 1.8}}, "dielectric_response": {"method": "Perturbation theory in r²SCAN+rVV10 by our DFT code, on a shifted 2×2×2 mesh, with the ions' part from the harmonic modes at Γ. One soft mode can dominate that part in a cell.", "known_error": "These weren't themselves checked against measurements. In 356 oxide cells both constants were a median 2% above those of a method in VASP, whose static constant erred by about 25% against measured oxides. That one was 1.6 to 1.8 times too high for five of nine films with much La or Zr, and only 0.4 to 0.6 of the four highest measured constants, those of Nb₂O₅, SrTa₂O₆, LaLuO₃ and a bismuth borate.", "electronic_dielectric_constant": 2.79, "static_dielectric_constant": 9.4, "mean_born_charges_e": {"Al": 2.7, "Mg": 2.04, "O": -1.82, "Si": 3.08}}, "run_times": ["r²SCAN+rVV10 relaxation, perturbation theory with a field and Allen–Feldman sums in our DFT code (99 atoms): 414 s on 16 vCPUs (AMD EPYC)."]}